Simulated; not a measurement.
{"formula": "Na3LiZr2O6", "space_group": "C2/m", "property": "electric field gradients and quadrupole couplings", "method": {"name": "r²SCAN", "program": "dft", "known_error": "In our tests on 74 crystals, 83 quadrupole couplings of various elements lay typically 10% from the measured ones, and within 25% four times in five, though small ones can be far off."}, "notes": ["The gradients are for atoms at rest. Vzz is the tensor's principal value of largest size. A coupling is the size of eQVzz/h, for the isotope's tabulated quadrupole moment Q (Stone, IAEA, INDC(NDS)-0833, 2021). A site's number counts its element's sites in the structure's order.", "The remaining notes are on the crystal's structure and ground state.", "The gap in r²SCAN is typically 20 to 30% too narrow, by our tests."], "structure": {"cell": {"a": 5.528, "b": 9.554, "c": 5.721, "beta": 108.84}, "sites": [["Na", "2a", 0, 0, 0], ["Na", "4g", 0, 0.3431, 0], ["Li", "2d", 0, 0.5, 0.5], ["Zr", "4h", 0, 0.1675, 0.5], ["O", "4i", 0.2137, 0, 0.7108], ["O", "8j", 0.2489, 0.3215, 0.7103]], "relaxed_in": "r²SCAN", "starting_structure": "a calculated one from the Alexandria database"}, "values": {"sites": {"Na1": {"Vzz_1e21_V_per_m2": -1.19, "asymmetry": 0.04, "Vzz_axis": "at 18° to its shortest bond (to O)", "isotope": "23Na", "quadrupole_coupling_size_MHz": 3.0, "highest_NQR_line_MHz": 1.5}, "Na2": {"Vzz_1e21_V_per_m2": -0.85, "asymmetry": 0.39, "Vzz_axis": "at 43° to its shortest bond (to O)", "isotope": "23Na", "quadrupole_coupling_size_MHz": 2.15, "highest_NQR_line_MHz": 1.1}, "Li": {"Vzz_1e21_V_per_m2": 0.034, "asymmetry": 0.04, "isotope": "7Li", "quadrupole_coupling_size_MHz": 0.033, "highest_NQR_line_MHz": 0.016}, "Zr": {"Vzz_1e21_V_per_m2": 4.3, "asymmetry": 0.07, "isotope": "91Zr", "quadrupole_coupling_size_MHz": 18.3, "highest_NQR_line_MHz": 5.49}, "O1": {"Vzz_1e21_V_per_m2": -0.79, "asymmetry": 0.45, "isotope": "17O", "quadrupole_coupling_size_MHz": 0.489, "highest_NQR_line_MHz": 0.141}, "O2": {"Vzz_1e21_V_per_m2": -0.84, "asymmetry": 0.76, "isotope": "17O", "quadrupole_coupling_size_MHz": 0.519, "highest_NQR_line_MHz": 0.143}}}, "ground_state": {"method": "r²SCAN", "program": "dft", "energy_above_hull_meV_per_atom": 5, "magnetic_order": "none"}, "run_times": {"this_property": ["r²SCAN single point with electric field gradients (12 atoms, 256 k-points): 10 s on 4 vCPUs (AMD EPYC)."]}}